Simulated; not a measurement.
{"formula": "Y2Au2Al", "space_group": "P4/mbm", "property": "Mössbauer parameters", "of": {"nucleus": "197Au"}, "method": {"name": "r²SCAN", "program": "dft", "known_error": "Those of linear gold(I) were 11 to 38% too small, and those of square-planar gold(III) up to 1.9 mm/s off, most of all where the measured one is near zero."}, "notes": ["Spin–orbit coupling is left out, which can move the gradients at and beside Au. In our tests it moved some heavy elements' by next to nothing, and Bi's in Bi₂Se₃ by over half.", "The line was fitted to shifts from −1.47 to +2.45 mm/s, so one outside that range may be further off."], "structure": {"cell": {"a": 7.609, "c": 3.897}, "sites": [["Y", "4g", 0.1707, 0.6707, 0], ["Au", "4h", 0.3669, 0.8669, 0.5], ["Al", "2b", 0, 0, 0.5]], "relaxed_in": "r²SCAN", "starting_structure": "a calculated one from the Alexandria database"}, "values": {"sites": {"Au": {"isomer_shift_mm_per_s": null, "quadrupole_splitting_mm_per_s": 2.06, "Vzz_1e21_V_per_m2": 19.4, "asymmetry": 0.09, "Vzz_axis": "along c"}}}, "ground_state": {"method": "r²SCAN", "program": "dft", "energy_above_hull_meV_per_atom": 100, "magnetic_order": "none"}, "notes_on_the_results": {"notes": ["The parameters are for atoms at rest. Velocities are for the γ ray of 77.3 keV. The splitting has the sign of eQVzz, for the ground level's tabulated quadrupole moment Q of +547 mb (Stone, IAEA, INDC(NDS)-0833, 2021).", "At Au the isomer shift comes out as +6.48 mm/s.", "By Löwdin's projections in the DFT code, Au's d orbitals hold 9.57 electrons, and dxy + dx²−y² − (dxz + dyz)/2 − dz² is +0.01, with z along the axis of Vzz. These counts move charge from anions to cations, so they compare only between sites with like neighbours, and to about 0.03 electron. A positive imbalance makes Vzz more positive, but uneven p orbitals, which aren't counted, often outweigh it.", "The isomer shift is against a source in Pt, from the density at the nucleus by a straight line that is fitted to the measured shifts of 12 sites. It misses those by nearly a fifth of their range, so the shift isn't given as a value."]}, "run_times": {"this_property": ["r²SCAN single point with electric field gradients (10 atoms, 1,782 k-points): 1.7 min on 4 vCPUs (Intel Xeon).", "r²SCAN single point with electric field gradients on a coarser k-mesh as a check (10 atoms, 792 k-points): 23 s on 4 vCPUs (Intel Xeon).", "r²SCAN single point (10 atoms, 400 k-points): 45 s on 4 vCPUs (Intel Xeon).", "Together these used 11 vCPU-minutes."]}}